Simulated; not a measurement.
{"formula": "K2NaZn2H5C4O14", "space_group": "P2_1/c", "property": "orbital make-up of the electronic states", "method": {"name": "r²SCAN+rVV10, with Löwdin's projections of the states", "program": "our DFT code", "known_error": "In our tests on 61 crystals, our DFT code and VASP agreed within 0.05 eV on a centre and 1 point on a share nine times in ten, but another choice of orbitals often changes a share by 10 to 60% of itself, and typically moves a centre by 0.1 eV, or by 0.3 for an early metal's d and 0.7 for a metal's p."}, "notes": ["Our DFT code projects the states on free atoms' orbitals, made orthogonal by Löwdin's method, and our own script averages over energy, so counts and shares are approximate.", "A shell's centre is the mean energy of the middle 80% of its filled states, over all its element's atoms, and its marks are the means around their 10% and 90% points. Its count includes its share of the bonds, so a formally empty shell has one too.", "What a shell has below the lowest energy that is counted, as in the 2s bands of N, O and F, is left out, so its count can be short.", "In our tests against measurement (in arXiv:1505.05245 and arXiv:2007.11150), r²SCAN put the d states of Zn and Cd 1.6 to 3.2 eV too high.", "Energies are from the valence-band top, and states are counted down to −12 eV, or −17 for K 3p and Zn 3d. A shell may have gaps between its marks, so its centre is a mean and needn't be a level. Weight in a distant band can pull a mark far out, and the centre too.", "The shares of the highest filled and the lowest empty state are means over any states that are degenerate with them. Those within 0.3 eV can differ, since a flatter band nearby can outweigh that state.", "The remaining notes are on the crystal's structure and ground state.", "The gap in r²SCAN+rVV10 is typically 20 to 30% too narrow, by our tests."], "caution": "Some of these results are doubtful; see the notes after them.", "structure": {"cell": {"a": 5.139, "b": 10.779, "c": 11.408, "beta": 113.76}, "sites": [["K", "4e", 0.0375, 0.1636, 0.5757], ["Na", "2a", 0, 0, 0], ["Zn", "4e", 0.3288, 0.6066, 0.2949], ["H", "2d", 0.5, 0, 0.5], ["H", "4e", 0.0572, 0.6938, 0.6819], ["H", "4e", 0.3804, 0.6616, 0.7301], ["C", "4e", 0.2873, 0.0769, 0.3197], ["C", "4e", 0.4244, 0.1286, 0.933], ["O", "4e", 0.0596, 0.065, 0.3383], ["O", "4e", 0.2093, 0.1705, 0.9482], ["O", "4e", 0.2445, 0.7064, 0.7569], ["O", "4e", 0.2864, 0.1164, 0.2138], ["O", "4e", 0.3317, 0.6209, 0.4705], ["O", "4e", 0.4048, 0.0907, 0.8221], ["O", "4e", 0.4691, 0.5477, 0.0892]], "relaxed_in": "r²SCAN+rVV10", "starting_structure": "a measured one from the Crystallography Open Database"}, "values": {"filled_shells": {"K 3p": {"electrons_per_atom": 6.0, "centre_eV": -11.37, "lower_mark_eV": -11.4, "upper_mark_eV": -11.2}, "Zn 3d": {"electrons_per_atom": 10.0, "centre_eV": -4.21, "lower_mark_eV": -5.6, "upper_mark_eV": -2.4}, "H 1s": {"electrons_per_atom": 0.4, "centre_eV": -7.5, "lower_mark_eV": -9.4, "upper_mark_eV": -4.2}, "C 2p": {"electrons_per_atom": 1.4, "centre_eV": -6.08, "lower_mark_eV": -7.3, "upper_mark_eV": -4.5}, "O 2p": {"electrons_per_atom": 4.9, "centre_eV": -3.46, "lower_mark_eV": -7.6, "upper_mark_eV": -0.7}}, "shares_within_0.3_eV_of_the_valence_band_top_percent": {"O 2p": 96, "Zn 3d": 3, "the rest": 1}, "shares_within_0.3_eV_of_the_conduction_band_bottom_percent": {"C 2p": 8, "O 2p": 8, "H 1s": 2, "the rest": 82}, "shares_of_the_highest_filled_state_percent": {"O 2p": 96, "Zn 3d": 3, "the rest": 1}, "shares_of_the_lowest_empty_state_percent": {"O 2p": 5, "C 2p": 5, "H 1s": 2, "the rest": 87}}, "ground_state": {"method": "r²SCAN+rVV10", "program": "our DFT code", "energy_above_hull_meV_per_atom": 0, "magnetic_order": "none"}, "notes_on_the_results": {"notes": ["The highest energy at which K 3p holds most of the states is −11.27 eV, and the next band begins 1.60 eV above that.", "The rest of the states lies in shells that aren't named, such as most elements' outer s, or in no orbital, as between the atoms. At the conduction-band bottom it is so large that the named shells are a poor description. Most metals' empty p shells aren't projected on, so their neighbours' counts and shares take in part of that weight."]}, "run_times": {"this_property": ["Our DFT code, r²SCAN+rVV10 single point with density of states (56 atoms, 45 k-points, 396-point k-mesh for the density of states): 2.8 min on 16 vCPUs (AMD EPYC)."]}}